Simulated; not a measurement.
{"formula": "La6Rh2Ir", "space_group": "P2_1/c", "property": "orbital make-up of the electronic states", "method": {"name": "r²SCAN, with Löwdin's projections of the states", "program": "our DFT code", "known_error": "In our tests on 61 crystals, our DFT code and VASP agreed within 0.05 eV on a centre and 1 point on a share nine times in ten, but another choice of orbitals often changes a share by 10 to 60% of itself, and typically moves a centre by 0.1 eV, or by 0.3 for an early metal's d and 0.7 for a metal's p."}, "notes": ["Our DFT code projects the states on free atoms' orbitals, made orthogonal by Löwdin's method, and our own script averages over energy, so counts and shares are approximate.", "A shell's centre is the mean energy of the middle 80% of its filled states, over all its element's atoms, and its marks are the means around their 10% and 90% points. Its count includes its share of the bonds, so a formally empty shell has one too.", "Energies are from the Fermi level, and states are counted down to −12 eV, or −17 for La 5d. A shell may have gaps between its marks, so its centre is a mean and needn't be a level. Weight in a distant band can pull a mark far out, and the centre too.", "Densities of states are of both spins, and are converged to about 5%, except beside narrow peaks and in dips. Those at the Fermi level are averaged over about 0.1 eV, so beside a steep edge they take in its tail.", "The rest of the states lies in shells that aren't named, such as most elements' outer s, or in no orbital, as between the atoms. Most metals' empty p shells aren't projected on, so their neighbours' counts and shares take in part of that weight.", "The d shell of La is wide enough to take in part of the neighbours' states, so its weight in the filled states and at the Fermi level can be too high.", "The f shell of La is empty in the free atom, so its count is mixed in from other states, and its weight in the filled states and at the Fermi level depends much on the projection.", "These states are calculated without spin–orbit coupling, which would split Ir 5d."], "values": {"filled_shells": {"La 5d": {"electrons_per_atom": 2.1, "centre_eV": -1.86, "lower_mark_eV": -3.4, "upper_mark_eV": -0.2}, "La 4f": {"electrons_per_atom": 0.2, "centre_eV": -2.08, "lower_mark_eV": -3.3, "upper_mark_eV": -0.3}, "Rh 4d": {"electrons_per_atom": 8.3, "centre_eV": -2.52, "lower_mark_eV": -3.1, "upper_mark_eV": -2.0}, "Ir 5d": {"electrons_per_atom": 7.9, "centre_eV": -3.05, "lower_mark_eV": -3.5, "upper_mark_eV": -2.3}}, "states_at_the_fermi_level_per_eV_per_atom": 1.03, "mean_states_per_eV_per_atom_in_ranges_from_the_fermi_level": {"−1.5 to 0 eV": 0.67, "−0.3 to 0 eV": 0.76, "0 to 0.3 eV": 1.05, "0 to 1.5 eV": 1.34}, "shares_at_the_fermi_level_percent": {"La 5d": 71, "La 4f": 6, "Rh 4d": 5, "Ir 5d": 2, "the rest": 16}, "states_at_the_fermi_level_per_eV_per_atom_of_its_element": {"La 5d": 1.1, "La 4f": 0.099, "Rh 4d": 0.22, "Ir 5d": 0.17}}, "structure": {"cell": {"a": 7.035, "b": 7.407, "c": 12.467, "beta": 120.46}, "sites": [["La", "4e", 0.0687, 0.0763, 0.2431], ["La", "4e", 0.2737, 0.6848, 0.0921], ["La", "4e", 0.3916, 0.1817, 0.0653], ["Rh", "4e", 0.3275, 0.105, 0.7902], ["Ir", "2a", 0, 0, 0]], "relaxed_in": "r²SCAN", "starting_structure": "a calculated one from the Alexandria database"}, "ground_state": {"method": "r²SCAN", "program": "our DFT code", "energy_above_hull_meV_per_atom": 37, "magnetic_order": "none"}, "notes_on_the_results": {"notes": ["Within 1.5 eV of the Fermi level the density of states, per eV and atom and averaged over about 0.1 eV, is highest (1.95) at the upper end of that range. Within 1.5 eV of the Fermi level it is lowest (0.18) at the lower end of that range."]}, "run_times": {"this_property": ["Our DFT code, r²SCAN single point with density of states (18 atoms, 100 k-points, 540-point k-mesh for the density of states): 94 s on 16 vCPUs (AMD EPYC)."]}}